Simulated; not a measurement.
{"formula": "NbHTeSe", "space_group": "R3m", "property": "Bader charges", "method": {"name": "r²SCAN+rVV10, with Bader's analysis of the density", "program": "our DFT code", "known_error": "In our tests on over 100 crystals, our DFT code's and VASP's mean charges of an element differed by 0.01 e in the median, and by about 0.3 e at most, in perchlorates, where our DFT code's match a calculation with all the electrons."}, "notes": ["A Bader charge is not an oxidation state: in a salt it's usually smaller, and in an alloy it also counts how the atoms share the space.", "Our own script averages the atoms' charges, and gives any maximum of the density on a bond between two like atoms of a non-metal or metalloid to those atoms.", "The values leave out spin–orbit coupling.", "The remaining notes are on the crystal's structure and ground state.", "The gap in r²SCAN+rVV10 is typically 20 to 30% too narrow, by our tests.", "With spin–orbit coupling a gap in r²SCAN+rVV10 is usually too narrow, so it needn't be nearer the real one than the gap without."], "values": {"mean_charges_e": {"Nb": 1.55, "H": -0.46, "Te": -0.39, "Se": -0.7}, "mean_basin_volumes_Å3": {"Nb": 12.6, "H": 4.8, "Te": 30.5, "Se": 27.0}}, "structure": {"cell": {"a": 3.508, "c": 21.078}, "sites": [["Nb", "3a", 0, 0, 0], ["H", "3a", 0, 0, 0.3375], ["Te", "3a", 0, 0, 0.7608], ["Se", "3a", 0, 0, 0.5858]], "relaxed_in": "r²SCAN+rVV10", "starting_structure": "a calculated one from the Alexandria database"}, "ground_state": {"method": "r²SCAN+rVV10", "program": "our DFT code", "energy_above_hull_meV_per_atom": 6, "magnetic_order": "none"}, "run_times": {"this_property": ["Our DFT code, r²SCAN+rVV10 single point with Bader charges (4 atoms, 578 k-points): 19 s on 4 vCPUs (Intel Xeon)."]}}